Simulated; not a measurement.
{"material": "amorphous Hf₆₀Al₂₀Zr₁₄Si₆ oxide", "nominal_atomic_percent": {"Al": 6.9, "Hf": 20.69, "O": 65.52, "Si": 2.07, "Zr": 4.83}, "how_its_cells_were_made": "The learned potential PET-MAD-S 1.6 cooled 6 melts of about 100 atoms (starting temperature 4200 to 4500 K) at 94 to 280 K/ps, with its pressure corrected to DFT's, to 45% of their starting temperature, and then to 300 K in a few ps. VASP, in r²SCAN+rVV10 without spin, then relaxed each glass's atoms and volume at 0 K. Springs kept the hot anions from pairing. So fast a quench leaves more disorder than a real glass has, and the composition may really crystallise or unmix.", "cells": 6, "density": {"method": "The volume that VASP's r²SCAN+rVV10 gave after the learned potential's quench.", "known_error": "It was 4% from the measured density (root mean square) in 45 oxide glasses and dense films.", "g_per_cm3": 7.49}, "thermal_conductivity": {"method": "Calculated by the harmonic theory of Allen and Feldman, in r²SCAN+rVV10 without spin, by our plane-wave PAW DFT code. That relaxed each cell's atoms again at its volume, to 0.003 eV/Å, and found its force constants by perturbation theory, at 500 eV and Γ. They were interpolated to 4×4×4 wavevectors, with the long-ranged forces of the Born charges. A mode's diffusivity sums its couplings to the others by the heat flux, and we gave that sum's delta function a Gaussian's standard deviation of 1.2 to 1.3 meV, which is four spacings of the lower half of the modes. The modes have Bose–Einstein statistics, and the structure is frozen at every temperature. Anharmonicity, the long free paths of sound waves, any electrons' heat and a film's interfaces are left out.", "known_error": "It usually reads low, and it failed its check on films. For about 55 bulk oxide glasses at room temperature, it gave a median 0.8 of the measured value, and 0.65 to 1.1 for eight in ten. About a quarter of those were measured as diffusivities, which we multiplied by our own heat capacities. For 19 oxide and nitride films the median was 0.8 too, but that range was 0.5 to 1.6, and it predicted the changes between one laboratory's films no better than assuming none. In–Zn and In–Ga–Zn oxides read 0.45 to 0.75, and no oxide of Hf or Zr could be checked. Other temperatures are nearly unchecked, and the cold values can be much lower still, as Si₃N₄'s was at 100 K.", "numerical_tests": "In tests on three to fourteen oxide cells each, other k-points, a higher cutoff or HSE06 moved the value at 300 K by under 2%. Twice the atoms moved Al₂O₃'s by 2%, and SiO₂'s by −1 ± 8%. VASP's force constants, with our own sum, agreed within 3% in two cells.", "cautions": ["Some of these results are doubtful; see the notes after them."], "at_300_k_w_per_m_k": 0.822, "its_standard_error_over_the_cells": 0.01, "by_cell_at_300_k_w_per_m_k": {"1": 0.796, "2": 0.839, "3": 0.798, "4": 0.871, "5": 0.815, "6": 0.812}, "thermal_diffusivity_at_300_k_mm2_per_s": 0.328, "by_temperature_w_per_m_k": {"100 K": 0.383, "150 K": 0.541, "200 K": 0.664, "250 K": 0.755, "300 K": 0.822, "400 K": 0.907, "500 K": 0.955, "600 K": 0.984}, "notes_on_the_results": {"cautions": ["In cell 2, some interpolated modes away from Γ are imaginary, and are left out."]}}, "minimum_thermal_conductivity": {"method": "Cahill and Pohl's formula, for comparison, with the speeds of sound from Voigt's averages of VASP's r²SCAN+rVV10 elastic constants. For those a learned potential proposed how the ions follow a strain.", "known_error": "For about 75 oxides and nitrides, the value at 300 K was a median 1.0 times the measured one, and 0.7 to 1.6 for eight in ten. Such cells' Young's moduli average about a fifth under the measured ones, so the speeds are probably a tenth low.", "longitudinal_and_transverse_speeds_km_per_s": [5.13, 2.72], "at_300_k_w_per_m_k": 0.99, "at_high_temperature_w_per_m_k": 1.1}, "thermodynamics": {"method": "Our harmonic sums over the same r²SCAN+rVV10 modes of our DFT code, at constant volume.", "known_error": "They weren't checked against measurements. They leave out anharmonicity, expansion, the glass transition and the configurational entropy.", "heat_capacity_j_per_g_k": {"100 K": 0.131, "150 K": 0.201, "200 K": 0.258, "250 K": 0.301, "300 K": 0.334, "400 K": 0.378, "500 K": 0.403, "600 K": 0.418}, "vibrational_entropy_at_300_k_j_per_k_and_mole_of_atoms": 18.4, "zero_point_energy_mev_per_atom": 74.0}, "vibrations": {"method": "Our sums over the same harmonic r²SCAN+rVV10 modes and Allen–Feldman diffusivities of our DFT code, with the cells pooled. A participation ratio is 1 where all atoms share a mode's energy equally.", "known_error": "They weren't checked against measurements. In four cells of various glasses, VASP's wavenumbers agreed within about 5 cm⁻¹ (root mean square). So small a cell describes the lowest band poorly, and overstates a localised mode's participation ratio.", "columns": ["per cent of the modes", "their mean diffusivity in mm²/s", "per cent of the conductivity at 300 K", "their mean participation ratio at Γ", "per cent of the infrared intensity at Γ, by the Born charges of every cell"], "by_wavenumber_per_cm": {"0 to 100": [8.1, 0.565, 19.0, 0.2, 0.8], "100 to 200": [16.9, 0.354, 24.1, 0.28, 4.4], "200 to 300": [14.7, 0.282, 15.4, 0.37, 13.6], "300 to 400": [14.1, 0.303, 14.2, 0.37, 22.1], "400 to 500": [13.6, 0.291, 11.4, 0.35, 20.1], "500 to 600": [12.1, 0.275, 8.1, 0.32, 15.8], "600 to 700": [8.2, 0.276, 4.5, 0.28, 8.4], "700 to 800": [6.2, 0.242, 2.4, 0.2, 6.0], "800 to 900": [3.7, 0.153, 0.7, 0.1, 4.5], "900 to 1000": [1.8, 0.078, 0.1, 0.05, 2.9], "1000 to 1100": [0.5, 0.035, 0.0, 0.03, 1.3], "1100 to 1200": [0.1, 0.008, 0.0, null, 0.0]}}, "dielectric_response": {"method": "Perturbation theory in r²SCAN+rVV10 by our DFT code, on a shifted 2×2×2 mesh, with the ions' part from the harmonic modes at Γ. One soft mode can dominate that part in a cell, so these are medians over every cell.", "known_error": "These weren't themselves checked against measurements. In 356 oxide cells both constants were a median 2% above those of a method in VASP, whose static constant erred by about 25% against measured oxides. That one was 1.6 to 1.8 times too high for five of nine films with much La or Zr, and only 0.4 to 0.6 of the four highest measured constants, those of Nb₂O₅, SrTa₂O₆, LaLuO₃ and a bismuth borate.", "electronic_dielectric_constant": 4.04, "static_dielectric_constant": 17.2, "mean_born_charges_e": {"Al": 3.01, "Hf": 4.9, "O": -2.34, "Si": 3.54, "Zr": 5.02}}, "notes_on_the_results": {"remarks": ["1 of the 6 melts showed Bragg peaks at first, and ended amorphous only when cooled again, faster."]}, "run_times": ["r²SCAN+rVV10 relaxation, perturbation theory with a field and Allen–Feldman sums in our DFT code, 6 runs (96 to 104 atoms): 574 to 774 s each on 16 vCPUs (AMD EPYC)."]}